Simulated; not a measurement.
{"material": "amorphous SiO₂/largely crystalline HfO₂ with an oxide layer of 75% La and 25% Ba", "family": "dipole layers between amorphous silica and largely crystalline hafnia", "design": {"dopant": "La", "codopant": "Ba", "share": 25}, "added_cations_1e14_per_cm2": {"Ba": 1.81, "La": 5.44}, "method": "Learned potentials made this structure. NEP89 quenched the two films, and PET-MAD relaxed them, and then, with every mass set to 25 u, melted the middle of the stack at 5000 K, held it at 3200 K for 4.5 ps, cooled it to 1400 K in 9 ps and then to 100 K, and relaxed it. r²SCAN at 500 eV (PAW, Γ point, dipole correction) then relaxed it for up to 12 steps, towards 0.12 eV/Å. Atoms tagged 0 stayed where the potentials put them, and those tagged 2 moved as one body. The undoped stacks' and crystalline oxides' values were calculated beforehand in the DFT code, with the same PAW files. A threshold shift is the vacuum step of a blank, which is the same stack with a layer of HfO₂, less this stack's.", "check_against_measurements": "This method missed its check: for six elements, differences between mean shifts were 0.32 V off, where 0.25 was allowed and predicting no change gives 0.44. That supports a large change's direction, and not its size. The other quantities are unchecked. No measured shift was compared for Ba.", "limits": "There is no silicon channel, gate metal or fixed charge, and the layer was put at the interface by hand. The potentials have no explicit long-range electrostatics. PET-MAD's energies favour large dipoles more than r²SCAN's do, so it probably exaggerates differences between layers. The slab's free faces can set its gap. The melt's height is fixed by an assumed volume for each oxide, which the added thickness mostly repeats.", "note": "This is one small glass. Its step scatters from glass to glass by 0.6 to 1.2 V, depending on the layer, so only the mean of many is a prediction. A state's shares are as the DFT code divides it among the atoms, and another division would give other shares.", "zero_of_the_shifts": "The blank only adds HfO₂ to HfO₂, which should shift nothing, yet its vacuum step lies 0.26 ± 0.05 V from that of the stack with no layer, for an unknown cause. So the zero of these shifts is unsure by about that much, and those from the blank were mostly more negative than the measured ones.", "threshold_shift_of_all_cells_V": {"mean": -0.888, "standard_error": 0.074, "cells": 128, "mean_from_the_stack_with_no_layer": -0.624}, "r2SCAN": {"vacuum_step_hafnia_less_silica_eV": 1.782, "slab_gap_eV": 2.469, "highest_filled_state_shares": {"O": 0.95, "Si": 0.0, "Hf": 0.04, "La": 0.0, "Ba": 0.0}, "lowest_empty_state_shares": {"O": 0.65, "Si": 0.31, "Hf": 0.0, "La": 0.0, "Ba": 0.03}, "threshold_shift_V": -3.604, "largest_force_left_eV_per_angstrom": 0.097, "dopants": {"Ba": {"effective_coordination_number": 4.54, "oxygen_bond_angstrom": 2.601, "share_of_its_oxygens_on_Si": 0.73, "share_of_its_oxygens_on_Hf": 0.36}, "La": {"effective_coordination_number": 5.85, "oxygen_bond_angstrom": 2.446, "share_of_its_oxygens_on_Si": 0.46, "share_of_its_oxygens_on_Hf": 0.5}}, "Si_O_Si_bridges": 42, "oxygens_on_one_Si": 12, "O_O_bonds": 0}, "structure_from_the_learned_potentials": {"cell_angstrom": [10.5, 10.5, 29.0], "elements": "O O Si O O O O O O Si Si Si Si O O Si O Si O O O Si Si O O Si O O Si O O O O Si O Si Si O O Si O O O O O O O O Si O O O Si O O O O Si Si Si Si O Si Si O O O O O Si O O Hf O O Hf O Hf Hf O O O Hf Hf O O Hf O Hf O Hf O O O Hf O Hf O O O O O Hf O O O O O O O O O O O O O O O O Hf O O Hf Hf O O O Hf O O Hf Hf O O O Hf O O Hf Hf O Hf Hf Hf La La O O O La O O O La La O Ba O La Ba O O O", "tags": "1100100101001000111011101110101010011110011010010110010101100001001110102121212121212111222222121111122122221112111121111112112222112222122121221111111111111111111", "positions_angstrom": [[0.337, 1.975, 12.814], [4.514, 8.626, 9.676], [0.344, 5.976, 5.978], [9.718, 9.804, 5.166], [3.747, 3.981, 10.217], [4.152, 6.838, 7.664], [7.251, 0.693, 5.05], [10.47, 5.242, 12.118], [0.529, 8.757, 7.285], [8.528, 10.042, 10.451], [0.458, 9.596, 8.657], [3.5, 6.407, 6.238], [6.988, 5.526, 10.288], [6.832, 5.11, 6.528], [0.654, 3.058, 7.709], [5.507, 4.121, 6.396], [7.117, 10.213, 9.582], [9.733, 8.734, 12.809], [7.879, 5.718, 8.906], [6.113, 8.684, 7.67], [2.299, 1.958, 9.585], [5.161, 3.429, 9.491], [8.973, 4.924, 12.529], [4.323, 5.068, 5.781], [0.542, 8.258, 11.889], [1.973, 8.65, 11.201], [9.18, 7.532, 13.717], [5.189, 3.599, 7.904], [0.823, 2.074, 8.991], [5.562, 2.706, 5.524], [8.702, 3.337, 12.196], [8.28, 10.356, 7.254], [8.946, 0.984, 11.01], [6.818, 10.139, 7.937], [4.544, 0.043, 5.134], [3.399, 2.39, 10.678], [8.684, 6.6, 14.98], [5.22, 8.286, 12.243], [9.573, 9.356, 9.433], [5.759, 1.071, 5.687], [3.595, 9.379, 7.285], [5.606, 6.398, 10.368], [6.482, 3.984, 10.19], [9.48, 6.137, 6.907], [1.51, 5.041, 15.227], [8.721, 3.647, 7.258], [3.735, 7.748, 5.276], [1.603, 8.946, 9.617], [0.486, 8.895, 5.651], [10.474, 2.762, 10.199], [8.729, 5.117, 14.175], [1.92, 6.02, 6.455], [4.563, 8.34, 8.089], [4.873, 1.888, 9.995], [1.916, 9.595, 5.206], [7.876, 5.746, 11.604], [0.292, 7.362, 5.081], [4.633, 7.583, 10.963], [5.824, 1.035, 14.772], [8.717, 0.44, 5.782], [3.476, 9.358, 5.656], [0.119, 4.393, 5.499], [10.071, 3.192, 6.493], [9.773, 2.233, 11.663], [9.642, 1.796, 5.781], [0.574, 0.648, 8.281], [2.976, 7.27, 11.142], [2.742, 9.836, 11.894], [4.465, 0.166, 14.34], [8.234, 5.179, 7.395], [8.487, 9.067, 11.741], [5.866, 0.78, 7.284], [6.609, 5.844, 22.423], [7.305, 7.118, 15.565], [4.86, 6.958, 22.132], [6.658, 6.861, 18.703], [6.607, 4.472, 23.895], [4.834, 4.164, 19.823], [1.361, 3.181, 23.523], [10.069, 1.283, 16.313], [3.111, 4.472, 23.894], [6.639, 8.281, 20.106], [8.36, 8.431, 23.519], [2.998, 1.576, 18.761], [1.362, 9.686, 21.936], [3.356, 6.494, 16.512], [8.362, 4.127, 19.75], [10.12, 5.595, 20.235], [3.108, 5.844, 22.42], [3.109, 9.722, 23.895], [10.11, 0.598, 22.419], [10.11, 4.474, 23.896], [3.11, 2.031, 23.95], [6.61, 7.281, 23.948], [1.333, 9.43, 19.784], [1.361, 4.436, 21.939], [10.043, 6.812, 18.542], [2.047, 8.469, 14.846], [4.366, 2.991, 18.055], [3.119, 5.589, 20.227], [6.618, 5.604, 20.319], [8.358, 4.436, 21.94], [8.36, 3.18, 23.522], [4.974, 5.564, 18.358], [10.11, 2.033, 23.947], [3.109, 7.28, 23.945], [4.86, 1.709, 22.132], [10.11, 7.284, 23.947], [6.737, 0.101, 15.808], [10.143, 8.282, 19.94], [5.487, 2.401, 15.576], [8.358, 9.686, 21.935], [1.286, 7.984, 17.855], [10.1, 0.332, 20.245], [2.2, 2.286, 15.213], [6.585, 1.137, 13.346], [8.359, 6.96, 22.131], [4.573, 0.32, 18.257], [10.152, 3.049, 20.022], [1.506, 6.96, 15.923], [3.087, 0.306, 20.35], [6.554, 3.126, 19.778], [10.143, 1.628, 18.441], [6.609, 0.595, 22.422], [1.34, 5.583, 18.268], [3.075, 8.34, 19.879], [10.109, 9.724, 23.888], [1.361, 8.431, 23.519], [4.859, 9.682, 21.938], [1.361, 1.712, 22.132], [8.338, 9.517, 19.805], [1.337, 4.201, 19.792], [4.861, 4.434, 21.937], [6.61, 2.031, 23.948], [6.61, 9.722, 23.894], [4.86, 8.428, 23.521], [8.325, 5.61, 18.354], [8.359, 1.712, 22.131], [3.109, 0.595, 22.423], [3.228, 6.81, 18.551], [1.359, 6.961, 22.13], [4.903, 9.508, 19.766], [10.109, 5.846, 22.423], [4.861, 3.18, 23.521], [8.919, 9.782, 16.064], [3.545, 3.88, 16.023], [8.539, 0.234, 18.19], [8.336, 8.142, 18.166], [6.608, 0.274, 20.191], [1.969, 0.314, 13.989], [10.086, 9.923, 13.813], [3.052, 3.031, 20.195], [8.581, 2.926, 18.073], [5.183, 0.151, 11.954], [0.135, 3.205, 15.065], [9.869, 6.783, 16.141], [4.954, 8.267, 15.34], [1.42, 2.855, 18.132], [6.513, 1.705, 17.854], [1.202, 5.47, 10.167], [3.357, 1.931, 12.16], [4.991, 8.078, 18.182], [1.389, 0.297, 18.332]]}, "structure_after_r2SCAN": {"cell_angstrom": [10.5, 10.5, 29.0], "elements": "O O Si O O O O O O Si Si Si Si O O Si O Si O O O Si Si O O Si O O Si O O O O Si O Si Si O O Si O O O O O O O O Si O O O Si O O O O Si Si Si Si O Si Si O O O O O Si O O Hf O O Hf O Hf Hf O O O Hf Hf O O Hf O Hf O Hf O O O Hf O Hf O O O O O Hf O O O O O O O O O O O O O O O O Hf O O Hf Hf O O O Hf O O Hf Hf O O O Hf O O Hf Hf O Hf Hf Hf La La O O O La O O O La La O Ba O La Ba O O O", "tags": "1100100101001000111011101110101010011110011010010110010101100001001110102121212121212111222222121111122122221112111121111112112222112222122121221111111111111111111", "positions_angstrom": [[0.34, 1.994, 12.83], [4.532, 8.573, 9.676], [0.344, 5.976, 5.978], [9.718, 9.804, 5.166], [3.836, 3.956, 10.26], [4.152, 6.838, 7.664], [7.251, 0.693, 5.05], [10.346, 5.114, 11.988], [0.529, 8.757, 7.285], [8.527, 9.94, 10.413], [0.458, 9.596, 8.657], [3.5, 6.407, 6.238], [6.979, 5.435, 10.249], [6.832, 5.11, 6.528], [0.654, 3.058, 7.709], [5.507, 4.121, 6.396], [7.113, 10.222, 9.565], [9.714, 8.445, 12.552], [7.893, 5.706, 8.899], [6.113, 8.684, 7.67], [2.314, 2.056, 9.486], [5.195, 3.373, 9.478], [8.891, 4.712, 12.431], [4.323, 5.068, 5.781], [0.491, 7.866, 11.638], [1.924, 8.481, 11.127], [9.042, 7.42, 13.62], [5.189, 3.599, 7.904], [0.808, 2.069, 8.986], [5.562, 2.706, 5.524], [8.595, 3.163, 12.034], [8.28, 10.356, 7.254], [9.126, 0.782, 11.008], [6.818, 10.139, 7.937], [4.544, 0.043, 5.134], [3.406, 2.37, 10.62], [8.763, 6.334, 14.852], [5.201, 8.068, 12.18], [9.541, 9.302, 9.329], [5.759, 1.071, 5.687], [3.595, 9.379, 7.285], [5.572, 6.263, 10.233], [6.562, 3.872, 10.106], [9.48, 6.137, 6.907], [1.881, 4.917, 14.55], [8.721, 3.647, 7.258], [3.735, 7.748, 5.276], [1.618, 8.942, 9.567], [0.486, 8.895, 5.651], [10.448, 2.694, 10.19], [8.707, 4.882, 14.06], [1.92, 6.02, 6.455], [4.563, 8.34, 8.089], [4.842, 1.827, 9.882], [1.916, 9.595, 5.206], [7.771, 5.625, 11.617], [0.292, 7.362, 5.081], [4.61, 7.416, 10.888], [6.138, 0.893, 14.22], [8.717, 0.44, 5.782], [3.476, 9.358, 5.656], [0.119, 4.393, 5.499], [10.071, 3.192, 6.493], [9.781, 2.118, 11.666], [9.642, 1.796, 5.781], [0.574, 0.648, 8.281], [2.962, 7.13, 10.989], [2.641, 9.668, 11.853], [4.674, 0.12, 14.008], [8.234, 5.179, 7.395], [8.44, 8.798, 11.544], [5.866, 0.78, 7.284], [6.942, 5.579, 21.769], [7.404, 6.708, 15.605], [5.193, 6.693, 21.478], [7.003, 6.598, 17.939], [6.941, 4.206, 23.241], [5.18, 3.926, 19.165], [1.694, 2.916, 22.869], [10.58, 0.909, 15.731], [3.444, 4.207, 23.24], [6.98, 8.025, 19.374], [8.693, 8.166, 22.865], [3.338, 1.33, 18.062], [1.696, 9.421, 21.282], [3.67, 6.339, 15.897], [8.713, 3.885, 19.119], [10.474, 5.314, 19.612], [3.442, 5.579, 21.766], [3.442, 9.456, 23.241], [10.443, 0.333, 21.765], [10.443, 4.209, 23.242], [3.443, 1.766, 23.296], [6.943, 7.016, 23.294], [1.697, 9.155, 19.168], [1.694, 4.17, 21.285], [10.395, 6.579, 18.005], [2.172, 8.354, 14.441], [4.731, 2.753, 17.411], [3.443, 5.317, 19.563], [6.929, 5.352, 19.62], [8.691, 4.171, 21.286], [8.693, 2.915, 22.868], [5.288, 5.294, 17.652], [10.443, 1.768, 23.293], [3.442, 7.015, 23.291], [5.193, 1.444, 21.478], [10.443, 7.018, 23.293], [7.074, -0.08, 15.184], [10.487, 8.034, 19.396], [5.989, 2.318, 14.959], [8.691, 9.42, 21.281], [1.656, 7.722, 17.361], [10.453, 0.06, 19.619], [2.603, 2.236, 15.065], [6.712, 0.9, 12.704], [8.692, 6.695, 21.477], [4.907, 0.053, 17.564], [10.453, 2.77, 19.468], [1.793, 6.731, 15.393], [3.44, 0.072, 19.669], [6.924, 2.884, 19.104], [10.49, 1.327, 17.942], [6.942, 0.33, 21.768], [1.629, 5.278, 17.566], [3.436, 8.08, 19.309], [10.442, 9.459, 23.234], [1.694, 8.166, 22.865], [5.192, 9.417, 21.284], [1.694, 1.447, 21.478], [8.658, 9.245, 19.196], [1.66, 3.932, 19.167], [5.194, 4.168, 21.283], [6.944, 1.766, 23.294], [6.944, 9.457, 23.24], [5.193, 8.163, 22.867], [8.7, 5.367, 17.74], [8.693, 1.446, 21.477], [3.442, 0.33, 21.769], [3.574, 6.585, 17.96], [1.692, 6.696, 21.476], [5.242, 9.271, 19.129], [10.442, 5.581, 21.769], [5.194, 2.915, 22.867], [9.226, 9.554, 15.574], [4.102, 3.821, 15.399], [8.832, 0.05, 17.626], [8.765, 7.933, 17.559], [6.923, 0.026, 19.549], [1.979, 0.275, 13.966], [10.222, 9.704, 13.364], [3.387, 2.771, 19.51], [9.067, 2.732, 17.349], [5.032, -0.052, 11.662], [0.469, 3.232, 15.202], [10.155, 6.46, 15.72], [5.166, 8.243, 14.973], [1.651, 2.593, 17.564], [6.864, 1.481, 17.255], [1.237, 5.304, 10.205], [3.313, 1.821, 12.058], [5.273, 7.826, 17.572], [1.734, 0.026, 17.703]]}, "run_times": ["melt and quench of 2 cells with the learned potential PET-MAD, 64 runs (163 atoms): 2,052 to 6,384 s each on 4 vCPUs (AMD EPYC, Intel Xeon).", "r²SCAN relaxation, 128 runs (163 atoms): 150 to 1,364 s each on 16 vCPUs (AMD EPYC, Intel Xeon).", "HSE06 single point, 4 runs (163 atoms): 572 to 714 s each on 16 vCPUs (AMD EPYC)."]}